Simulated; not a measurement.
{"formula": "HoNi9In2", "space_group": "P4/mbm", "property": "orbital make-up of the electronic states", "method": {"name": "r²SCAN, with Löwdin's projections of the states", "program": "our DFT code", "known_error": "In our tests on 61 crystals, our DFT code and VASP agreed within 0.05 eV on a centre and 1 point on a share nine times in ten, but another choice of orbitals often changes a share by 10 to 60% of itself, and typically moves a centre by 0.1 eV, or by 0.3 for an early metal's d and 0.7 for a metal's p."}, "notes": ["Our DFT code projects the states on free atoms' orbitals, made orthogonal by Löwdin's method, and our own script averages over energy, so counts and shares are approximate.", "A shell's centre is the mean energy of the middle 80% of its filled states, over all its element's atoms, and its marks are the means around their 10% and 90% points. Its count includes its share of the bonds, so a formally empty shell has one too.", "Energies are from the Fermi level, and states are counted down to −12 eV, or −17 for Ho 5d, In 5s and In 5p. A shell may have gaps between its marks, so its centre is a mean and needn't be a level. Weight in a distant band can pull a mark far out, and the centre too.", "Densities of states are of both spins, and are converged to about 5%, except beside narrow peaks and in dips. Those at the Fermi level are averaged over about 0.1 eV, so beside a steep edge they take in its tail.", "The rest of the states lies in shells that aren't named, such as most elements' outer s, or in no orbital, as between the atoms. Most metals' empty p shells aren't projected on, so their neighbours' counts and shares take in part of that weight.", "The d shell of Ho is wide enough to take in part of the neighbours' states, so its weight in the filled states and at the Fermi level can be too high.", "These states are calculated without spin–orbit coupling, which would split In 5p.", "The remaining notes are on the crystal's structure and ground state.", "Ho is calculated as trivalent, with its 4f electrons held in the core, so their moment and levels are left out. Its PAW file is pslibrary's, regenerated with an added f projector that was set by agreement with VASP.", "r²SCAN can give a metal moments that are too large, or that the real one lacks, and can choose the wrong order."], "structure": {"cell": {"a": 8.132, "c": 4.831}, "sites": [["Ho", "2a", 0, 0, 0], ["Ni", "2c", 0, 0.5, 0.5], ["Ni", "8j", 0.0639, 0.2057, 0.5], ["Ni", "8k", 0.1764, 0.6764, 0.2517], ["In", "4g", 0.3752, 0.8752, 0]], "relaxed_in": "r²SCAN", "starting_structure": "a calculated one from the Materials Project"}, "values": {"filled_shells": {"Ho 5d": {"electrons_per_atom": 2.3, "centre_eV": -2.84, "lower_mark_eV": -5.9, "upper_mark_eV": -0.8}, "Ni 3d": {"electrons_per_atom": 8.8, "centre_eV": -2.13, "lower_mark_eV": -3.8, "upper_mark_eV": -0.7}, "In 5s": {"electrons_per_atom": 1.2, "centre_eV": -6.83, "lower_mark_eV": -9.3, "upper_mark_eV": -2.4}, "In 5p": {"electrons_per_atom": 2.5, "centre_eV": -4.02, "lower_mark_eV": -7.1, "upper_mark_eV": -1.2}}, "states_at_the_fermi_level_per_eV_per_atom": 0.77, "mean_states_per_eV_per_atom_in_ranges_from_the_fermi_level": {"−1.5 to 0 eV": 1.61, "−0.3 to 0 eV": 0.75, "0 to 0.3 eV": 0.97, "0 to 1.5 eV": 0.61}, "shares_at_the_fermi_level_percent": {"Ni 3d": 80, "In 5p": 5, "Ho 5d": 3, "In 5s": 1, "the rest": 10}, "states_at_the_fermi_level_per_eV_per_atom_of_its_element": {"Ho 5d": 0.3, "Ni 3d": 0.82, "In 5s": 0.06, "In 5p": 0.24}}, "ground_state": {"method": "r²SCAN", "program": "our DFT code", "energy_above_hull_meV_per_atom": 13, "magnetic_order_without_4f_moments": "antiferromagnetic"}, "notes_on_the_results": {"notes": ["Within 1.5 eV of the Fermi level the density of states, per eV and atom and averaged over about 0.1 eV, is highest (2.40) at −1.10 eV. Within 1.5 eV of the Fermi level it is lowest (0.28) at the upper end of that range."]}, "run_times": {"this_property": ["Our DFT code, r²SCAN single point with density of states (48 atoms, 100 k-points, 448-point k-mesh for the density of states, spin-polarised): 8.1 min on 16 vCPUs (AMD EPYC)."]}}